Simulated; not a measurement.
{"formula": "BaRhGe3", "space_group": "I4mm", "property": "surface energy and work function", "of": {"face": "(0 0 1)", "terminations": ["Ba, with Ge at 0.97 Å beneath it as cut", "Rh, with 2 Ge at 1.05 Å beneath it as cut"]}, "method": {"name": "r²SCAN on a slab", "program": "dft", "known_error": "In our r²SCAN tests, work functions were 0.2 eV too low on average and up to 0.7 (37 faces of 16 crystals), and five elements' mean surface energies within 21% of measurement; compounds' are untested."}, "notes": ["The surface stress is rough: in our test on one face of a metal, it went from 0.8 to 1.9 N/m with the mesh and the thickness.", "The cut breaks 19.4 Ba–Ge (3.45 Å), 19.4 Ba–Rh (3.56 Å) and 4.9 Rh–Ge (2.51 Å) bonds per nm², for the two new faces together.", "The slab's two sides differ, so its energy and stress are their means, and any pair of numbers is in the order of the terminations.", "The slab is bare and stoichiometric. A learned potential (PET-OMat) chose its cut and starting positions, from which r²SCAN relaxed it, with its middle held. A reconstruction may have been missed, and no other thickness was tried."], "caution": "Some of these results are doubtful; see the notes after them.", "values": {"mean_surface_energy_J_per_m2": 1.04, "work_function_eV": [2.07, 4.75], "mean_tensile_surface_stress_averaged_over_directions_N_per_m": 0.9, "outer_atoms_move_out_from_slab_middle_A": [{"Ba": -0.08}, {"Rh": -0.11}]}, "structure": {"cell": {"a": 4.54, "c": 10.292}, "sites": [["Ba", "2a", 0, 0, 0], ["Rh", "2a", 0, 0, 0.3497], ["Ge", "2a", 0, 0, 0.5938], ["Ge", "4b", 0, 0.5, 0.2481]], "relaxed_in": "r²SCAN", "starting_structure": "a calculated one from the Materials Project", "slab": {"atoms": 15, "thickness_A": 15.4, "surface_cell": {"a": 4.54, "b": 4.54, "gamma": 90.0}}}, "ground_state": {"method": "r²SCAN", "program": "dft", "energy_above_hull_meV_per_atom": 11, "magnetic_order": "none"}, "notes_on_the_results": {"notes": ["The final run, on a finer mesh than the relaxation's, leaves forces of up to 0.12 eV/Å, so the moves are rough.", "Another cut of this face gives 1.0 J/m², as the mean of its two sides."]}, "run_times": {"this_property": ["The learned potential PET-OMat, first guess at the structure, which DFT may not use (5 atoms): 8 s on 4 vCPUs (Intel Xeon).", "The learned potential PET-OMat, screening and relaxations of candidate slabs, 3 runs (at most 112 atoms): from 27 s (1 face) to 3.6 min (12 faces) on 16 vCPUs, summing to 4.8 min.", "r²SCAN relaxation in a fixed cell, 5 runs (cell with vacuum): from 21 s (15 atoms, 64 k-points, 5 steps) to 2.4 min (40 atoms, 30 k-points, 5 steps) on 16 vCPUs (AMD EPYC), summing to 5.3 min.", "r²SCAN single point, 7 runs: from 26 s (10 atoms, 1,053 k-points) to 4.8 min (40 atoms, 63 k-points, cell with vacuum) on 16 vCPUs, summing to 9.5 min.", "r²SCAN single point, 3 runs: from 46 s (15 atoms, 144 k-points, cell with vacuum) to 71 s (5 atoms, 2,304 k-points) on 4 vCPUs (AMD EPYC), summing to 2.9 min.", "Together these used 5.5 vCPU-hours.", "These runs were for 5 cuts of its faces together."]}}